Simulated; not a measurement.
{"formula": "ThRu4P12", "space_group": "Im-3", "property": "elastic stiffness", "method": {"name": "r²SCAN, from the stresses under strains of about 1% with the atoms relaxed, at 0 K", "program": "dft", "known_error": "In our tests of r²SCAN on semiconductors and insulators without moments, the bulk modulus was typically 6% from the measured one (167 crystals), and the shear modulus 4%, mostly too high (57)."}, "notes": ["The constants are the independent ones, in Voigt's notation.", "The first three moduli are a polycrystal's, as Hill's means of Reuss's and Voigt's bounds, and they give the sound speeds and the Debye temperature. The hydrostatic bulk modulus is a single crystal's, in the limit of zero pressure. The minimum conductivity is Cahill's estimate of what vibrations alone would carry in the same solid fully disordered, at high temperature, and isn't the crystal's.", "An elastically stable crystal can still have unstable vibrations.", "The values leave out spin–orbit coupling."], "caution": "The crystal's structure or ground state is in some doubt; see the notes after the results.", "structure": {"cell": {"a": 8.074}, "sites": [["Th", "2a", 0, 0, 0], ["Ru", "8c", 0.25, 0.25, 0.25], ["P", "24g", 0, 0.144, 0.3557]], "relaxed_in": "r²SCAN", "starting_structure": "a calculated one from the Materials Project"}, "values": {"bulk_modulus_GPa": 178, "shear_modulus_GPa": 128, "young_modulus_GPa": 310, "poisson_ratio": 0.21, "elastically_stable": true, "elastic_constants_GPa": {"C11": 353, "C12": 91.1, "C44": 126}, "density_g_per_cm3": 6.36, "hydrostatic_bulk_modulus_GPa": 178, "bulk_modulus_bounds_GPa": [178, 178], "shear_modulus_bounds_GPa": [128, 128], "universal_anisotropy_index": 0.0, "bulk_over_shear_modulus": 1.39, "young_moduli_along_x_y_z_GPa": [315, 315, 315], "linear_compressibilities_along_x_y_z_per_TPa": [1.87, 1.87, 1.87], "longitudinal_sound_speed_km_per_s": 7.4, "transverse_sound_speed_km_per_s": 4.48, "mean_sound_speed_km_per_s": 4.96, "debye_temperature_K": 592, "minimum_lattice_thermal_conductivity_W_per_m_K": 1.5}, "ground_state": {"method": "r²SCAN", "program": "dft", "energy_above_hull_meV_per_atom": 0, "magnetic_order": "none"}, "notes_on_the_results": {"notes": ["The remaining notes are on the crystal's structure and ground state.", "In r²SCAN, a gap as narrow as this crystal's is often half the real one, or less."]}, "run_times": {"this_property": ["r²SCAN relaxation in a fixed cell for the elastic constants, 2 runs (17 atoms, 10×10×10 k-mesh): 2.1 min (4 steps) and 2.6 min (5 steps) on 16 vCPUs (AMD EPYC)."]}}